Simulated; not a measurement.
{"formula": "C4H6O6", "space_group": "P2_1", "property": "Bader charges", "method": {"name": "r²SCAN+rVV10, with Bader's analysis of the density", "program": "our DFT code", "known_error": "In our tests on over 100 crystals, our DFT code's and VASP's mean charges of an element differed by 0.01 e in the median, and by about 0.3 e at most, in perchlorates, where our DFT code's match a calculation with all the electrons."}, "notes": ["Sites are numbered by element in the order of the structure's list, and are given only where an element's atoms differ by 0.05 e or more.", "A Bader charge is not an oxidation state: in a salt it's usually smaller, and in an alloy it also counts how the atoms share the space.", "Our own script averages the atoms' charges, and gives any maximum of the density on a bond between two like atoms of a non-metal or metalloid to those atoms.", "The remaining notes are on the crystal's structure and ground state.", "In a crystal of molecules, the gap in r²SCAN+rVV10 was typically 35 to 45% narrower than by G₀W₀ in our tests."], "caution": "The crystal's structure or ground state is in some doubt; see the notes after the results.", "structure": {"cell": {"a": 6.09, "b": 5.777, "c": 7.648, "beta": 100.59}, "sites": [["C", "2a", 0.1799, 0, 0.1992], ["C", "2a", 0.1905, 0.7545, 0.4616], ["C", "2a", 0.247, 0.0295, 0.0191], ["C", "2a", 0.2853, 0.7779, 0.2928], ["H", "2a", -0.0016, 0.9802, 0.174], ["H", "2a", 0.0992, 0.2184, 0.4638], ["H", "2a", 0.2308, 0.6279, 0.2078], ["H", "2a", 0.2291, 0.8507, 0.8009], ["H", "2a", 0.396, 0.2079, 0.3499], ["H", "2a", 0.4192, 0.2536, 0.7659], ["O", "2a", 0.0256, 0.2233, 0.5729], ["O", "2a", 0.1775, 0.8511, 0.9172], ["O", "2a", 0.2334, 0.196, 0.3084], ["O", "2a", 0.3045, 0.7737, 0.6105], ["O", "2a", 0.3478, 0.1965, 0.9775], ["O", "2a", 0.4831, 0.2962, 0.6618]], "relaxed_in": "r²SCAN+rVV10", "starting_structure": "a measured one from the Crystallography Open Database"}, "values": {"mean_charges_e": {"C": 1.13, "H": 0.47, "O": -1.22}, "charges_of_unlike_sites_e": {"C1": 0.53, "C2": 1.69, "C3": 1.71, "C4": 0.59, "H1": 0.11, "H2": 0.66, "H3": 0.1, "H4": 0.66, "H5": 0.65, "H6": 0.63, "O1": -1.24, "O2": -1.23, "O3": -1.19, "O4": -1.25, "O5": -1.24, "O6": -1.18}, "mean_basin_volumes_Å3": {"C": 5.3, "H": 3.0, "O": 15.5}}, "ground_state": {"method": "r²SCAN+rVV10", "program": "our DFT code", "energy_above_hull_meV_per_atom": 133, "magnetic_order": "none"}, "notes_on_the_results": {"notes": ["The remaining notes are on the crystal's structure and ground state.", "Another structure of this formula, a measured one (COD 2012731) in space group P-1, lies 8 meV per atom below the crystal."]}, "run_times": {"this_property": ["Our DFT code, r²SCAN+rVV10 single point with Bader charges (32 atoms, 150 k-points): 10 s on 16 vCPUs (AMD EPYC)."]}}